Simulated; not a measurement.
{"formula": "C10H14O5", "space_group": "P-1", "property": "band gap", "method": {"name": "HSE06, without phonons or spin–orbit coupling, but for the values that name the coupling", "program": "dft", "known_error": "In our tests on crystals of molecules or rare-gas atoms, HSE06's gap was 2 to 4.6 eV narrower than our G₀W₀'s and 3.8 narrower than one measured band gap, though 0.3 above one edge of absorption."}, "notes": ["HSE06's band edges were sought on its k-mesh, at points where the ground state's bands lie at or near their edges, and where its own levels pointed to a narrower gap. So a place that symmetry doesn't fix is usually taken from those bands, and is only rough.", "Coordinates of k are in the reciprocal axes of the conventional cell."], "values": {"band_gap_eV": 4.43, "gap_type": "indirect", "valence_top_at": "zone-boundary point k = (0.5, 0, 0)", "conduction_bottom_at": "near k = (0.11, 0.27, 0.52)", "least_direct_gap_eV": 4.57, "least_direct_gap_at": "zone-boundary point k = (0, 0, 0.5)", "band_gap_with_spin_orbit_eV": 4.43}, "structure": {"cell": {"a": 6.71, "b": 6.859, "c": 12.233, "alpha": 72.54, "beta": 76.89, "gamma": 68.37}, "sites": [["C", "2i", 0.0297, 0.268, 0.3262], ["C", "2i", 0.0876, 0.2214, 0.6227], ["C", "2i", 0.1099, 0.7163, 0.8491], ["C", "2i", 0.1129, 0.7559, 0.323], ["C", "2i", 0.1509, 0.2298, 0.4967], ["C", "2i", 0.1625, 0.7, 0.7274], ["C", "2i", 0.2365, 0.6911, 0.0181], ["C", "2i", 0.2718, 0.1812, 0.6828], ["C", "2i", 0.3625, 0.6673, 0.6709], ["C", "2i", 0.3965, 0.1277, 0.857], ["H", "2i", 0.1027, 0.395, 0.2789], ["H", "2i", 0.1467, 0.7686, 0.2308], ["H", "2i", 0.1538, 0.1134, 0.3174], ["H", "2i", 0.1391, 0.8564, 0.0222], ["H", "2i", 0.1502, 0.5808, 0.0712], ["H", "2i", 0.2269, 0.356, 0.4569], ["H", "2i", 0.2443, 0.7304, 0.3687], ["H", "2i", 0.2729, 0.076, 0.4843], ["H", "2i", 0.3242, 0.1357, 0.9452], ["H", "2i", 0.3929, 0.6485, 0.046], ["H", "2i", 0.3956, 0.6618, 0.5808], ["H", "2i", 0.4737, 0.2515, 0.8176], ["H", "2i", 0.495, 0.6497, 0.7136], ["H", "2i", 0.5152, 0.9696, 0.8531], ["O", "2i", 0.0321, 0.7261, 0.5566], ["O", "2i", 0.0744, 0.2333, 0.1017], ["O", "2i", 0.2188, 0.1693, 0.7966], ["O", "2i", 0.2835, 0.6709, 0.9005], ["O", "2i", 0.4552, 0.1598, 0.6337]], "relaxed_in": "r²SCAN+rVV10", "starting_structure": "a measured one from the Crystallography Open Database"}, "ground_state": {"method": "r²SCAN+rVV10", "program": "dft", "energy_above_hull_meV_per_atom": 246, "band_gap_eV": 3.33, "magnetic_order": "none"}, "notes_on_the_results": {"notes": ["Spin–orbit coupling doesn't change the gap in r²SCAN on this structure, and so is taken not to change HSE06's.", "The remaining notes are on the crystal's structure and ground state.", "Its volume ends 8% smaller than in the measured structure from which it began. The calculation leaves out thermal and zero-point expansion."]}, "run_times": {"this_property": ["HSE06 single point with band energies (58 atoms, 18 k-points, bands at 7 k-points): 42 s on 16 vCPUs (Intel Xeon).", "r²SCAN single point, 2 runs (58 atoms): 11 s (24 k-points) and 20 s (90 k-points) on 16 vCPUs (Intel Xeon).", "r²SCAN single point with band energies, 2 runs (58 atoms, 24 k-points): 18 s (bands at 60 k-points) and 28 s (bands at 90 k-points) on 16 vCPUs (Intel Xeon).", "r²SCAN+SOC single point with band energies (58 atoms, 24 k-points, with a search for the band edges over many further k-points): 40 s on 16 vCPUs (Intel Xeon).", "Together these used 42 vCPU-minutes.", "Of these, the runs added for a study of the band edges with spin–orbit coupling (methods run: r²SCAN, r²SCAN+SOC) used 31 vCPU-minutes.", "A calculation may also rest on runs that weren't added for it."]}}